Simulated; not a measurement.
{"formula": "NaPu2Br6", "space_group": "R3", "property": "relaxed structure and formation energy", "method": {"name": "r²SCAN+rVV10", "program": "dft", "known_error": "On compounds of Pa to Cm in our tests, with or without rVV10, it missed over 50 measured formation enthalpies by 0.07 to 0.08 eV per atom and 147 volumes by 2.2% on average."}, "notes": ["A learned potential took the relaxation's first steps, and DFT finished it. No distortion of lower symmetry was looked for, except any that an order of spins or orbitals brings, so the crystal may be unstable against one.", "The values with spin–orbit coupling rest on a further run, with no atom moved and the spins started along c. All the others leave it out. With Pa to Cm we haven't tested the coupling's effect on the formation energy against measurement, and it can differ much between functionals and between programs.", "The hull is built from a list of measured and predicted phases of these elements, in the same method. Most of those were relaxed by a learned potential and then loosely by DFT, which in a few left the potential's cell as it was.", "In our tests the cohesive energies of Th to Cm missed by up to 1 eV per atom.", "The density takes Pu's mass number as 244.", "A label such as Pu1 counts that element's sites, in the structure's order.", "The formation energy is relative to bcc Na, distorted δ-Pu (not its usual form, antiferromagnetic in r²SCAN+rVV10, unlike the real metal) and solid Br₂.", "Our list of phases has no other structure of this formula, so none was compared.", "A partly filled 5f shell has several states in r²SCAN, and a calculation can end in one that is up to 0.1 eV per atom above the lowest, with another gap and another ranking of the magnetic orders. In our tests, r²SCAN put plutonium's dihalides, Pu₂Cl₅ and Pu₂Br₅ 50 to 150 meV per atom below mixtures of the metal and the trihalide. That is doubtful, since a study of the phase diagram of Pu and PuCl₃ found no lower chloride (Los Alamos report LADC-5728).", "The moments on plutonium are the spins alone, without the orbital moment, which opposes the spin and is usually as large or larger. The real moments on plutonium, and their order, may be quite different, or they may vanish. With five 5f electrons plutonium's real moment is about 1 μB at most, and with six it is zero, so a larger spin here doesn't mean a larger real moment.", "Plutonium has no stable isotope, so this crystal is radioactive.", "Its two gaps alone don't show whether spin–orbit coupling has inverted the bands.", "With spin–orbit coupling a gap in r²SCAN+rVV10 is usually too narrow, unless the bands are inverted, so it needn't be nearer the real one than the gap without.", "r²SCAN+rVV10 can choose the wrong magnetic order, or give one to a crystal that really has none."], "caution": "Some of these results are doubtful; see the notes after them.", "values": {"formation_energy_eV_per_atom": -1.857, "energy_above_hull_meV_per_atom": 48, "cohesive_energy_eV_per_atom": 3.79, "band_gap_eV": 0.32, "gap_is_direct": true, "least_direct_gap_eV": 0.32, "density_g_per_cm3": 5.32, "volume_Å3_per_atom": 34.37, "magnetic_order": "ferromagnetic", "kind_of_order_is_decided_in_this_method": false, "net_moment_μB_per_formula_unit": 11.0, "formation_energy_with_spin_orbit_eV_per_atom": -1.804, "band_gap_with_spin_orbit_eV": 0.19, "dimensions_of_bonding": 3, "is_polar": true, "nearest_neighbours_Å": {"Na–Br": 2.91, "Pu–Br": 2.92}, "neighbours": {"Na": "6 Br (3 at 2.91 and 3 at 3.00 Å) [NaBr₆ octahedron, angles 81 to 100°]", "Pu1": "6 Br (3 at 2.92 and 3 at 2.94 Å) [PuBr₆ octahedron, angles 84 to 97°]", "Pu2": "6 Br (3 at 2.94 and 3 at 2.95 Å) [PuBr₆ octahedron, angles 83 to 98°]", "Br1": "2 Pu at 2.92 and 2.94 Å and 1 Na at 3.00 Å", "Br2": "1 Na at 2.91 Å and 2 Pu at 2.94 and 2.95 Å"}, "shortest_distances_of_other_pairs_Å": {"Pu–Pu": 3.76}, "lowest_mixture_of_other_formulas": [{"formula": "Pu2Br5", "space_group": "P2_1/m", "share_of_atoms": 0.778, "formation_energy_eV_per_atom": -1.935, "structure_is_by_analogy": true}, {"formula": "NaBr", "space_group": "Fm-3m", "share_of_atoms": 0.222, "formation_energy_eV_per_atom": -1.8, "structure_is_from": "the Materials Project"}], "energy_above_that_mixture_meV_per_atom": 48}, "structure": {"cell": {"a": 7.31, "c": 20.054}, "sites": [["Na", "3a", 0, 0, 0], ["Pu", "3a", 0, 0, 0.3083], ["Pu", "3a", 0, 0, 0.496], ["Br", "9b", 0.0241, 0.3614, 0.5679], ["Br", "9b", 0.0192, 0.6595, 0.0684]], "relaxed_in": "r²SCAN+rVV10", "before_relaxation": {"source": "a calculated one from the Alexandria database", "space_group": "R3", "cell": {"a": 7.505, "c": 20.497}, "sites": [["Na", "3a", 0, 0, 0], ["Pu", "3a", 0, 0, 0.3123], ["Pu", "3a", 0, 0, 0.5005], ["Br", "9b", 0.0117, 0.3432, 0.5746], ["Br", "9b", 0.0414, 0.6776, 0.0727]]}}, "notes_on_the_results": {"notes": ["Opposed spins lay about as low or lower in the rougher runs, and that order may not have been relaxed in the structure by which parallel spins then gained, so the kind of order isn't decided.", "Through its 6 Br, Na shares edges with 3 Pu, and corners with 6 Pu. Through its 6 Br, Pu1 shares a face with 1 Pu, edges with 3 Na, and corners with 3 Pu (Pu–Br–Pu 122°). Through its 6 Br, Pu2 shares a face with 1 Pu, and corners with 6 Na and 3 Pu (Pu–Br–Pu 122°).", "A distortion to a lower symmetry strains the crystal by up to 1.1% and shifts atoms by up to 0.03 Å, which is averaged out in the structure that is given.", "The band gap is direct, at the zone-boundary point k = (0, 0, 1.5). Both edges of the gap belong to the majority spin. r²SCAN puts the filled 5f levels of plutonium too high and the empty ones too low, so the real gap may be much wider than r²SCAN's, as it was by 1.5 to 2 eV in our tests of three dioxides. Here k is in the reciprocal axes of the conventional cell."]}, "run_times": {"relaxation_and_ground_state": ["The learned potential PET-OMat, first guess at the structure, which DFT may not use (9 atoms): 7 s on 4 vCPUs (Intel Xeon).", "r²SCAN+rVV10 single point, 4 runs (9 atoms, spin-polarised): from 81 s (50 k-points, light settings) to 4.6 min (4×4×4 k-mesh, light settings) on 4 vCPUs (Intel Xeon), summing to 14 min.", "r²SCAN+rVV10 single point, 23 runs (spin-polarised): from 33 s (9 atoms, 48 k-points, light settings) to 26 min (18 atoms, 64 k-points) on 16 vCPUs, summing to 1.7 h.", "r²SCAN+rVV10 relaxation, 4 runs (9 atoms, spin-polarised): from 2.5 min (128 k-points, 2 steps) to 59 min (60 k-points, 17 steps) on 16 vCPUs (Intel Xeon), summing to 75 min.", "r²SCAN+rVV10 relaxation, 2 runs (18 atoms, 32 k-points, spin-polarised): 8.9 min (3 steps) and 12 min (8 steps) on 32 vCPUs.", "r²SCAN+rVV10 relaxation, with its SCF unconverged, 3 runs (spin-polarised): from 2.8 min (9 atoms, 60 k-points) to 5.5 min (18 atoms, 32 k-points) on 16 vCPUs (Intel Xeon), summing to 13 min.", "r²SCAN+rVV10 single point with band energies, 4 runs (9 atoms, spin-polarised): from 6.2 min (48 k-points, bands at 19 k-points) to 9.5 min (5×5×5 k-mesh, bands at 38 k-points) on 16 vCPUs, summing to 31 min.", "r²SCAN+rVV10+SOC single point with band energies, 2 runs (9 atoms, 48 k-points): 16 min (bands at 19 k-points) and 21 min (with a search for the band edges over many further k-points) on 16 vCPUs (Intel Xeon).", "Together these used 82 vCPU-hours."]}}